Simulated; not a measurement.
{"property": "core-level binding energies and their shifts (XPS)", "surface": "α-quartz SiO₂(0001) with 9.7 geminal silanols per nm²", "species": "iPrOH (isopropanol), adsorbed whole. No atom of it is within bonding distance of the surface. It donates 1 hydrogen bond and accepts 1 hydrogen bond.", "structure_from": "r²SCAN+rVV10 in our DFT code relaxed it, after a search with a learned potential. It's the lowest structure found in which the adsorbate stays whole, and its reactions, which may lead lower, weren't searched for. In that functional it lies at -0.75 eV from the clean slab and the free adsorbate.", "series": ["Core levels after adsorption of water and the alcohols, ROH, on α-quartz SiO₂(0001) with 9.7 geminal silanols per nm², changing the group R", "Core levels after adsorption of iPrOH on hydroxylated SiO₂, changing its form and face"], "slab": "The slab was cut from the bulk crystal, with five planes of Si. Its lowest layers are held at the bulk's places, and their cut bonds are capped with OH. Its top was annealed with the learned potential PET-MAD-S 1.6, and r²SCAN+rVV10 then chose among several forms. Here its cell has 35 Si, 85 O, 36 H and 3 C in all, on 1.44 nm², which makes 0.70 of the added species per nm².", "definition": "A binding energy is the energy that takes one electron out of that atom's core shell, with the other electrons relaxed and the nuclei held, as in the main line of an X-ray photoelectron spectrum (XPS). It counts from the clean face's vacuum level, with the substrate's own lines held where they are on the clean face, as spectra are aligned in practice. A measured spectrum counts from the sample's Fermi level, and so lies several eV lower, so it's the distances between the lines here, the substrate's included, that compare with one. A shift is this line less the other, so that a positive one is a higher binding energy. Its initial-state part is the change in the depth of the shell's Kohn–Sham level without a hole, and its final-state part is the rest, which is negative where the hole is better screened. Satellites, multiplets and vibrations are left out.", "method": "Plane-wave PAW DFT in VASP 6.6.1, in r²SCAN, HSE06 and PBEsol, all on that one structure, with a cutoff of 450 eV, real-space projectors, Gaussian smearing of 0.05 eV, the Γ point, and the Coulomb kernel cut off across the vacuum. The PAW files are Si_GW, O, H and C. Each energy is the difference of two self-consistent total energies, with and without the hole (ΔSCF). The hole is spherical and has no spin, and the rest of the core is frozen. The runs have no spin. The electron leaves the slab. Our own classical correction turns the thin slab, with a hole in every cell, into a thick solid with one hole. It treats the hole as a charge in a layered dielectric (after Komsa and Pasquarello, Phys. Rev. Lett. 110, 095505, 2013), whose permittivity is the slab's own answer to a field in r²SCAN. With a hole the bands' fillings are held, with few or no empty bands, so VASP's warnings of too few bands and of their order are expected. The energy is minimised until a step gains under 3 meV, or for at most 16 steps (twice, if those still gain over 30), in PBEsol from the ground state's orbitals, and then in each other functional from the last one's. That aims at the state which grows out of the ground state, though where the hole pulls an empty level down, electrons can drift into it. Charges are Bader's, from critic2, and count the hole's own. They're only a rough guide to a shift, since a hole makes its atom's basin swell, and the border between two atoms of one element moves easily. So a species' gain of Bader electrons overstates what the hole draws from the slab, most of all where its atom is bonded to the surface. A bond here is a distance within about 0.4 Å of the sum of two covalent radii.", "scale": "The calculation gives only differences, so each functional is made to match one measured line of each element, which no shift depends on: O 1s at 539.9 eV in H2O gas (as given by Ozaki et al., 2016); C 1s at 290.84 eV in CH4 gas (as given by Wang and Chong, 2025); Si 2p3/2 at 107.1 eV in SiH4 gas (our estimate from the 107.3 eV that Ozaki et al., 2016 give for Si 2p, which we take for the doublet's centre).", "known_errors": "Our lab check was on OH, water and small molecules on oxides, half of them on TiO₂. r²SCAN missed 14 measured shifts between two lines of one element in one sample by 0.30 eV on average, or 11% of their mean size (HSE06 by 0.31 eV and PBEsol by 0.29 eV), and by 1.1 at most, and had the right sign in 14 of the 14 of 0.2 eV or more. It missed 4 distances between lines of unlike elements by 0.34 eV on average, or 0.16% (HSE06 by 0.26 eV and PBEsol by 0.53 eV), and by 0.5 at most. That met our own marks. It had no case like this one, with such a species on this sort of substrate, so these values' errors may be larger. On the molecules by which we chose the PAW files, r²SCAN's shifts differed on average from those of all-electron PySCF, whose whole core relaxes, by 0.03 eV for O (2%; 8 molecules; 0.05 eV in the final-state part alone), 0.05 eV for C (1%; 10 molecules; 0.03 eV in the final-state part alone) and 0.18 eV for Si (7%; 6 molecules; 0.11 eV in the final-state part alone). In tests on a few insulators and semiconductors, a line moved by 0.03 eV on average and 0.16 at most with the holes twice as far apart, at the same coverage (21 holes, in PBEsol); by 0.03 eV on average and 0.10 at most with a thicker slab (9 holes, in PBEsol); by 0.01 eV on average and 0.08 at most with a finer k-mesh (15 holes, in PBEsol); by 0.03 eV on average and 0.13 at most with a cutoff of 600 eV and exact projectors (9 holes, in r²SCAN). Between our thin slabs of one compound, the distance of the substrate's own lines from each other varies by up to about 0.4 eV (0.7 in SrTiO₃). No shift of a surface species from a free molecule was checked against measurements, and such a one also has the error of the face's vacuum level. The lines are for this coverage, and include the field of the species in the other cells. In three PBEsol tests outside metals, a quarter of the coverage moved a line by 0.14 to 0.37 eV, or 14 to 27% of the species' change to the vacuum level. A line also depends on its structure: bonds 0.02 Å shorter moved one molecule's Hf 4f by 0.22 eV.", "substrate": {"about": "Its own lines are of a hole on one atom near the clean slab's middle, which is only 5 Å under its outermost atoms, moved by their initial-state shifts to the mean of that element's atoms there.", "binding_energy_eV": {"Si 2p3/2": {"r²SCAN": 108.69, "HSE06": 108.74, "PBEsol": 108.44}, "O 1s": {"r²SCAN": 538.0, "HSE06": 537.98, "PBEsol": 537.98}}, "electronic_permittivity_in_the_slab's_middle_in_r²SCAN": 2.4, "change_of_the_vacuum_level_from_the_clean_face's_in_r²SCAN_eV": -0.21}, "lines": [{"line": "O 1s", "atom": "O1", "which_is": "O in iPrOH (which has no bond to the surface), bonded to H and C", "atoms_like_it_with_itself": 1, "bond_lengths_ang": {"H": [0.98], "C": [1.45]}, "hydrogen_bonds": ["accepted from O, 1.54 Å from the H", "donated to O, 1.82 Å from the H"], "height_over_the_clean_face's_outermost_heavy_atom_ang": 1.8, "binding_energy_eV": {"r²SCAN": 538.21, "HSE06": 538.21, "PBEsol": 538.25}, "shifts": [{"from": "the substrate's own line", "eV": {"r²SCAN": 0.21, "HSE06": 0.23, "PBEsol": 0.27}, "initial-state_part_in_r²SCAN_eV": -0.12, "final-state_part_in_r²SCAN_eV": 0.33}, {"from": "free iPrOH's O bonded to H and C", "eV": {"r²SCAN": -0.28, "HSE06": -0.28, "PBEsol": -0.31}, "initial-state_part_in_r²SCAN_eV": 0.89, "final-state_part_in_r²SCAN_eV": -1.17}], "in_r²SCAN": {"bader_charge_without_and_with_the_hole_e": [-1.2, -0.75], "species'_gain_of_bader_electrons_with_the_hole": 0.12, "correction_for_the_hole's_images_already_included_eV": 2.62}}, {"line": "C 1s", "atom": "C2", "which_is": "C in iPrOH (which has no bond to the surface), bonded to H, O and 2 C", "atoms_like_it_with_itself": 1, "bond_lengths_ang": {"H": [1.1], "O": [1.45], "C": [1.51, 1.51]}, "height_over_the_clean_face's_outermost_heavy_atom_ang": 2.2, "binding_energy_eV": {"r²SCAN": 292.05, "HSE06": 292.11, "PBEsol": 292.05}, "shifts": [{"from": "free iPrOH's C bonded to H, O and 2 C", "eV": {"r²SCAN": -0.2, "HSE06": -0.2, "PBEsol": -0.26}, "initial-state_part_in_r²SCAN_eV": 0.63, "final-state_part_in_r²SCAN_eV": -0.83}], "in_r²SCAN": {"bader_charge_without_and_with_the_hole_e": [0.49, -0.6], "species'_gain_of_bader_electrons_with_the_hole": 0.07, "correction_for_the_hole's_images_already_included_eV": 2.68}}, {"line": "C 1s", "atom": "C3", "which_is": "C in iPrOH (which has no bond to the surface), bonded to 3 H and C", "atoms_like_it_with_itself": 2, "bond_lengths_ang": {"H": [1.09, 1.09, 1.09], "C": [1.51]}, "height_over_the_clean_face's_outermost_heavy_atom_ang": 3.0, "binding_energy_eV": {"r²SCAN": 290.31, "HSE06": 290.33, "PBEsol": 290.29}, "shifts": [{"from": "free iPrOH's C bonded to 3 H and C (the mean of 2 such atoms, at 290.64 eV in r²SCAN, which lie from 290.56 to 290.73)", "eV": {"r²SCAN": -0.33, "HSE06": -0.33, "PBEsol": -0.38}, "initial-state_part_in_r²SCAN_eV": 0.38, "final-state_part_in_r²SCAN_eV": -0.71}], "in_r²SCAN": {"bader_charge_without_and_with_the_hole_e": [0.05, -1.09], "species'_gain_of_bader_electrons_with_the_hole": 0.06, "correction_for_the_hole's_images_already_included_eV": 2.75}}], "agreement_of_the_functionals": {"shifts_whose_sign_they_agree_on": 4, "shifts_whose_sign_they_disagree_on": 0, "their_mean_span": "0.06 eV, or 21% of the shifts' mean size"}, "clean_face's_top_atoms'_binding_energies_in_r²SCAN_eV": ["O bonded to H and Si, 0.3 Å deep: 538.32", "O bonded to 2 Si, 1.5 Å deep: 538.17", "O bonded to 2 Si, 2.3 Å deep: 538.12"], "structure": {"about": "In Å, with z along the outward normal. The atoms with lines are numbered, and the rest of the species and the slab's nearest atoms follow.", "cell_ang": [[12.878, 0.0, 0.0], [-6.439, 11.153, 0.0], [0.0, 0.0, 24.0]], "atoms": ["O1 0.00 0.00 0.00", "C2 0.21 -1.38 0.37", "C3 -0.96 -1.87 1.21", "C 1.53 -1.44 1.11", "H -1.03 -1.29 2.13", "H -1.89 -1.78 0.66", "H -0.82 -2.92 1.46", "H 0.28 -1.98 -0.55", "H 2.34 -1.06 0.50", "H 1.47 -0.85 2.03", "H 1.76 -2.47 1.38", "H -0.80 0.06 -0.55", "H 1.04 0.53 -1.00", "O -1.92 0.20 -1.99", "H -2.27 -0.71 -2.05", "O 1.69 0.89 -1.70", "O -2.39 -2.45 -1.87", "O 3.09 -1.39 -2.10", "H 2.67 -2.27 -1.95", "H 1.33 -4.18 -1.84", "O -0.16 -2.38 -3.28", "H -3.34 -2.69 -1.89", "O 2.29 -3.98 -1.82", "Si -2.41 1.50 -2.81", "Si -1.40 -3.32 -2.84", "O -0.66 -4.55 -2.09", "Si 2.39 -0.10 -2.78", "O -1.08 2.29 -3.29", "H 5.04 -1.04 -1.81"]}, "run_times": ["the ground state of a slab in VASP, in PBEsol and then r²SCAN and then HSE06, with its answer to a field (159 atoms): 1,791 s on 16 vCPUs (Intel Xeon).", "a core hole of a slab in VASP, in PBEsol and then r²SCAN and then HSE06, 3 runs (159 atoms): 1,142 to 1,760 s each on 16 vCPUs (AMD EPYC, Intel Xeon)."]}